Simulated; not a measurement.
{"formula": "Mn2InCr3Se8", "space_group": "R-3m", "property": "magnetic ordering temperature, exchange couplings and magnons", "method": {"name": "r²SCAN fit to collinear orders' energies, with a classical Monte Carlo", "program": "The DFT code and UppASD 6.0.2", "known_error": "On insulators in our tests, it came within a quarter of the measured ordering temperature for 8 of 17, and was mostly too high."}, "notes": ["The couplings are from the energies of collinear orders, with the relaxed crystal held. 25 runs were made, in cells of up to 28 atoms. The k-meshes have 32 to 64 points.", "The Curie–Weiss temperature is much rougher than an ordering temperature, and can have the wrong sign where couplings compete.", "A coupling's neighbours are the number of such pairs that an atom of its first site has, on average.", "For Cr, Mn, Fe and Ni, r²SCAN's couplings are about 1.2 to 2.2 times too strong (judging by Alaei et al., arXiv:2504.15764). Classical spins order too low, which partly hides that in the temperature.", "The remaining notes are on the crystal's structure and ground state.", "r²SCAN can choose the wrong magnetic order, or give one to a crystal that really has none."], "caution": "Some of these results are doubtful; see the notes after them.", "values": {"curie_temperature_K": 91, "mean_field_temperature_K": 196, "curie_weiss_temperature_K": 121, "model_keeps_the_order": true, "magnon_bandwidth_meV": 66, "mean_spins_with_what_they_induce_μB": {"Mn": 5.0, "Cr": 3.0}, "chief_couplings": [{"pair": "Cr–Cr", "distance_Å": 3.81, "neighbours": 4, "J_meV": 10.5}, {"pair": "Cr–Cr", "distance_Å": 6.59, "neighbours": 4, "J_meV": 1.9}, {"pair": "Cr–Cr", "distance_Å": 6.67, "neighbours": 4, "J_meV": -1.0}, {"pair": "Cr–Cr", "distance_Å": 7.61, "neighbours": 4, "J_meV": -2.5}, {"pair": "Cr–Cr", "distance_Å": 7.68, "neighbours": 2, "J_meV": -1.7}, {"pair": "Mn–Cr", "distance_Å": 4.49, "neighbours": 6, "J_meV": 6.8}, {"pair": "Mn–Cr", "distance_Å": 4.49, "neighbours": 3, "J_meV": 4.6}, {"pair": "Mn–Cr", "distance_Å": 7.01, "neighbours": 3, "J_meV": -1.7}, {"pair": "Mn–Cr", "distance_Å": 7.01, "neighbours": 3, "J_meV": -1.4}, {"pair": "Mn–Mn", "distance_Å": 4.65, "neighbours": 3, "J_meV": -2.7}, {"pair": "Mn–Mn", "distance_Å": 4.77, "neighbours": 1, "J_meV": -7.1}, {"pair": "Mn–Mn", "distance_Å": 7.61, "neighbours": 6, "J_meV": -1.4}]}, "structure": {"cell": {"a": 7.613, "c": 18.903}, "sites": [["Mn", "6c", 0, 0, 0.3738], ["In", "3a", 0, 0, 0], ["Cr", "9d", 0.5, 0, 0.5], ["Se", "6c", 0, 0, 0.239], ["Se", "18h", 0.1578, 0.8422, 0.0922]], "relaxed_in": "r²SCAN", "starting_structure": "a calculated one, made by putting other elements into a structure from the Materials Project or the Crystallography Open Database and relaxing it with the learned potential PET-OMat"}, "ground_state": {"method": "r²SCAN", "program": "dft", "energy_above_hull_meV_per_atom": 19, "magnetic_order": "ferromagnetic"}, "notes_on_the_results": {"notes": ["They are fitted to E = −Σ J e·e over pairs of unit vectors, so a positive J favours parallel spins. There are 16 couplings, out to 7.7 Å, which take in those of longer bonds. Of the couplings, 4 are too small to tell from none, and taken as none. The fit misses the energies by 0.91 meV per spin, where those energies span 43 meV per spin. With only 7 of the couplings it misses by 2.3, so the others may be standing in for something else, and the results are rough.", "All of one atom's couplings add up to: Mn +22.1, Cr +62.1 meV.", "In the model this order is stable against every small turn, so no spiral, canting or other order lies lower.", "The order's stiffness depends on distant couplings, which stand in for all longer ones, so the Monte Carlo's figure is rough. Couplings that oppose this order cancel 37% of those that favour it. The Monte Carlo's figure is sensitive to errors in that share.", "The magnons are from linear spin-wave theory without anisotropy, and the stiffness D of ħω = Dq² is 15 meV Å², the geometric mean of three principal values that run from 14 to 17. That is an exchange stiffness A of 0.36 pJ/m. But the long waves depend too much on distant couplings for that to be given as a value.", "With the same couplings, quantum spins that all had one S would have mean-field and Curie–Weiss temperatures (S + 1)/S times as large as these classical ones. But the model's moments differ in size, and if the real spins do too, no such factor holds.", "The remaining notes are on the crystal's structure and ground state.", "The gap depends on the magnetic order: on the k-points of the final runs in r²SCAN, an order with opposed spins at +2.7 meV per Mn or Cr atom has a gap about 0.5 eV wider than the given order's.", "Without a U, the gap in r²SCAN of a compound with moments on an open d shell can be several times too narrow."]}, "run_times": {"this_property": ["r²SCAN single point, 22 runs (spin-polarised): from 13 s (28 atoms, 32 k-points) to 68 s (28 atoms, 36 k-points) on 16 vCPUs (AMD EPYC), summing to 12 min.", "r²SCAN single point, 3 runs (14 atoms, 4×4×4 k-mesh, spin-polarised): 16 to 24 s each on 4 vCPUs (AMD EPYC), summing to 57 s.", "UppASD, classical Heisenberg Monte Carlo temperature scan with the model's ground state and spin waves (5 spins and 67 couplings per cell, supercells of some thousands of spins): 23 s on 16 vCPUs (AMD EPYC).", "Together these used 3.3 vCPU-hours."]}}